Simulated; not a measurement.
{"subject": "Segregation of O as an interstitial to the Σ3 (112)[1-10] symmetric tilt boundary of IrAl (CsCl type)", "series": ["Guests as interstitials at the Σ3 (112)[1-10] symmetric tilt boundary of IrAl (CsCl type), in which the guest changes", "O as an interstitial at the grain boundaries of IrAl (CsCl type), in which the boundary changes"], "method": "Plane-wave PAW r²SCAN, at a cutoff of 570 eV, with no spin–orbit coupling, zero-point energy or entropy. The periodic cell has 160 sites and one guest for every 0.88 nm² of the boundary, 9.9 Å from its images. Its size is fixed, and its second boundary, whose atoms are held, is 12.4 Å away. The learned potential PET-MAD proposed forms at the boundary from 63 starts. r²SCAN relaxed 6 of those forms, mostly the likeliest to be lowest. The perfect crystal, in a cell of 128 sites, was searched likewise. Throughout, the perfect crystal included, the guest is an added atom. It may prefer another sort of site, which isn't compared here. A guest beside a vacancy wasn't tried, and a large one may lie lower there. Relaxations ran to 0.015 eV/Å, looser than the program's default, on 4 k-points with a Gaussian smearing of 0.25 eV. Each energy is a single point on 27 k-points, at a smearing of 0.15 eV, with a search for lower electronic states, extrapolated to no smearing. In those the program solves a few k-points and interpolates to the rest, which isn't its default, and the search's trials take a coarser mesh. The other cells' meshes are about as dense. The other methods are such single points on r²SCAN's lowest structures, scaled to their own volume of IrAl: PBEsol (510 eV, lengths × 0.9984) and RPBE (510 eV, lengths × 1.0128). Neighbours are an element's atoms up to 1.25 times as far as its nearest. A segregation energy is a form's energy less that of the guest's lowest form in the perfect crystal, so a negative one means that the boundary binds it. The perfect crystal's lowest form was also relaxed in r²SCAN in a cell of 432 sites. That changes its lowest energy by -0.19 eV in r²SCAN, and the segregation energies count from there. PBEsol and RPBE take r²SCAN's change. Whether the guest would dissolve or precipitate isn't tested.", "known_errors": "In our tests on 6 cases in conducting compounds, twice the area moved the lowest segregation energy by 0.03 eV on average (3% of the mean size, and at most 0.05 eV), and the change in the work of separation by 0.02 eV on average (2% of the mean size, and at most 0.03 eV). Harder searches on other potentials found a form over 0.05 eV lower, in the bulk or at the boundary, in 1 of 20 random cases, and on the faces in 1 of 20. The wider cells were of NiAl, RuAl and TiN, the searches were in those, ZrN and TaN, and neither had a silicide or an antisite. An added guest in a conducting compound has many forms. Perfect IrAl is barely stable against vacancies, and in r²SCAN slightly unstable. ", "lab_check": "Too few measurements could be compared to pass or fail our segregation energies in conducting compounds. Against the only one, a loosely measured free energy in NiAl, r²SCAN bound the guest too strongly, by 438% of the measured size.", "clean_boundary": {"method": "r²SCAN", "crystal": "CsCl type", "sigma": 3, "disorientation_deg": 60.0, "energy_J_m2": 0.603, "excess_volume_A": 0.17, "work_of_separation_J_m2": 4.16, "roomiest_hole_radius_A": 1.9, "roomiest_hole_radius_in_the_bulk_A": 1.67, "repeat_in_coincidence_cells": 1, "found_by": "A search of 1,282 trials on interatomic potentials, ranked by the learned PET-MAD, varied the grains' slide, the boundary's number of atoms and its repeat, at the crystal's composition. r²SCAN relaxed the lowest candidates, and this is the lowest of those that ended soundly, or the simplest that ties with it."}, "in_the_perfect_crystal": [{"form": "interstitial", "r²SCAN": {"nearest_site_of_the_clean_cell_A": 1.65, "guest_to_neighbours_A": {"Al": [1.8, 1.8], "Ir": [2.01, 2.01]}, "guest_Voronoi_volume_A3": 9.0, "largest_move_of_the_host_A": 0.36, "guest_Bader_charge_e": -1.49}}], "at_the_boundary": [{"form": "interstitial, on the plane", "such_places_per_nm2": 9.11, "r²SCAN": {"nearest_site_of_the_clean_cell_A": 1.65, "guest_to_neighbours_A": {"Al": [1.78, 1.78, 1.83], "Ir": [2.11]}, "guest_Voronoi_volume_A3": 9.4, "largest_move_of_the_host_A": 0.4, "guest_Bader_charge_e": -1.69, "segregation_energy_eV": -1.87}}, {"form": "interstitial, on the plane", "such_places_per_nm2": 9.11, "r²SCAN": {"nearest_site_of_the_clean_cell_A": 1.79, "guest_to_neighbours_A": {"Al": [1.9, 1.9, 1.9], "Ir": [2.15, 2.16]}, "guest_Voronoi_volume_A3": 9.0, "largest_move_of_the_host_A": 0.2, "guest_Bader_charge_e": -1.61, "segregation_energy_eV": -1.55}}, {"form": "interstitial, 1.1 Å from the plane", "such_places_per_nm2": 18.22, "r²SCAN": {"nearest_site_of_the_clean_cell_A": 1.57, "guest_to_neighbours_A": {"Al": [1.76, 1.78], "Ir": [2.11, 2.14]}, "guest_Voronoi_volume_A3": 9.9, "largest_move_of_the_host_A": 0.32, "guest_Bader_charge_e": -1.49, "segregation_energy_eV": -0.75}}, {"form": "interstitial, 1.2 Å from the plane", "such_places_per_nm2": 18.22, "r²SCAN": {"nearest_site_of_the_clean_cell_A": 1.58, "guest_to_neighbours_A": {"Al": [1.77, 1.8], "Ir": [2.07, 2.07]}, "guest_Voronoi_volume_A3": 9.9, "largest_move_of_the_host_A": 0.49, "guest_Bader_charge_e": -1.46, "segregation_energy_eV": -0.64}}, {"form": "interstitial, 1.0 Å from the plane", "such_places_per_nm2": 18.22, "r²SCAN": {"nearest_site_of_the_clean_cell_A": 1.64, "guest_to_neighbours_A": {"Al": [1.79, 1.8], "Ir": [2.04, 2.06]}, "guest_Voronoi_volume_A3": 9.6, "largest_move_of_the_host_A": 0.41, "guest_Bader_charge_e": -1.46, "segregation_energy_eV": -0.36}}, {"form": "interstitial, on the plane", "such_places_per_nm2": 9.11, "r²SCAN": {"nearest_site_of_the_clean_cell_A": 1.42, "guest_to_neighbours_A": {"Al": [1.77], "Ir": [2.03, 2.03, 2.12]}, "guest_Voronoi_volume_A3": 10.4, "largest_move_of_the_host_A": 0.4, "guest_Bader_charge_e": -1.27, "segregation_energy_eV": -0.28}}], "lowest_form": {"segregation_energy_eV": {"r²SCAN": -1.87, "PBEsol": -1.64, "RPBE": -1.6}, "agreement": "The methods agree on the sign. In r²SCAN, PBEsol and RPBE the boundary binds the guest. They span 0.27 eV, or 14% of the largest."}, "cohesion": {"method": "The cell is parted at a cut whose work is within 3% of the least that was found for the clean boundary, by 13 Å of vacuum, with a dipole correction, and relaxed. The change in the work of separation is the guest's energy on the faces less that in its lowest form at the boundary (Rice and Wang's measure), so a positive one strengthens it and a negative one embrittles it. This is ideal brittle parting, with no plasticity, and it matters only as far as the guest gathers there. r²SCAN relaxed 3 of the potential's forms on the faces.", "lab_check": "Too few measurements could be compared to pass or fail our changes to cohesion in conducting compounds. r²SCAN had the right sign for 0 of 2 guests that mechanical tests find to strengthen NiAl's boundaries, or for 2 of 2 with the guest left where the cut finds it. No other compound was checked.", "with_the_guest_in_its_lowest_form_on_or_just_under_either_face": {"form": "added, 0.9 Å beyond the outermost plane of a face that ends in Al and Ir", "r²SCAN": {"guest_to_neighbours_A": {"Al": [1.78, 1.84], "Ir": [2.11]}, "largest_move_of_the_host_A": 0.67, "guest_Bader_charge_e": -1.52, "change_in_work_function_eV": 0.23, "segregation_energy_eV": -3.8}, "change_in_work_of_separation_eV_per_guest": {"r²SCAN": -1.93, "PBEsol": -1.88, "RPBE": -1.94}, "at_this_coverage": {"r²SCAN": {"J_m2": -0.35, "percent_of_the_clean_work": -8.5}}, "agreement": "The methods agree on the sign. In r²SCAN, PBEsol and RPBE it lowers the work of separation of the boundary. They span 0.06 eV, or 3% of the largest."}, "with_the_guest_left_where_that_cut_finds_it": "the same form"}, "structure": {"about": "The lowest form at the boundary, relaxed in r²SCAN, in Å, from the guest outwards. The boundary is normal to z.", "cell": [[8.467, 5.185, 0.0], [-8.467, 5.185, 0.0], [0.0, 0.0, 24.784]], "atoms": "O 0.00 0.00 0.00; Al -1.00 -0.38 -1.42; Al -1.00 -0.38 1.42; Al 1.21 1.38 0.00; Ir 1.46 -1.52 0.00; Ir -0.93 2.33 -1.38; Ir -0.93 2.33 1.39; Ir 1.23 0.55 -2.62; Ir 1.24 0.55 2.63; Al -3.01 1.36 0.00; Ir -3.11 -1.26 0.00; Ir -0.89 -2.94 -1.38; Ir -0.89 -2.94 1.38; Al 1.23 -2.05 -2.50; Al 1.23 -2.05 2.51; Al 3.32 -0.36 -1.34; Al 3.32 -0.36 1.35; Ir -3.03 0.54 -2.54; Ir -3.02 0.54 2.55; Ir -0.90 -1.19 -3.80; Ir -0.90 -1.19 3.80; Ir 1.17 3.93 0.00; Al -0.90 1.42 -3.75; Al -0.90 1.42 3.75; Al 1.21 -3.93 0.00; Al 1.20 3.12 -2.52; Al 1.20 3.12 2.52; Ir 3.30 2.24 -1.37; Ir 3.30 2.24 1.37; Al -3.03 -2.07 -2.49; Al -3.03 -2.07 2.50; Ir 3.37 -2.97 -1.37; Ir 3.37 -2.97 1.38; Al -3.03 3.14 -2.51; Al -3.03 3.14 2.51; Al 1.21 -0.31 -4.99; Al 1.22 -0.31 5.00; Ir 3.33 -1.19 -3.80; Ir 3.33 -1.19 3.80; Al 3.33 1.41 -3.77; Al 3.33 1.41 3.77; Al -5.15 -0.37 -1.34; Al -5.15 -0.37 1.34; Al -0.91 -3.78 -3.75; Al -0.91 -3.78 3.76; Ir 5.43 -1.21 0.00; Ir -0.91 4.01 -3.81; Ir -0.91 4.01 3.81; Al 5.46 1.36 0.00; Ir 1.21 2.31 -5.03; Ir 1.21 2.30 5.03; Al -3.02 -0.31 -4.97; Al -3.02 -0.31 4.98; Ir 1.21 -2.91 -4.99; Ir 1.21 -2.91 4.99; Ir 5.43 0.53 -2.54; Ir 5.43 0.53 2.54; Ir -3.02 2.28 -4.99; Ir -3.02 2.28 5.00; Ir -0.91 0.56 -6.21; Ir -0.91 0.56 6.21; Ir -5.14 -1.19 -3.79; Ir -5.14 -1.19 3.79; Ir -3.02 -2.90 -4.98; Ir -3.02 -2.91 4.99; Al -5.14 1.40 -3.76; Al -5.14 1.40 3.76; Al -0.91 -2.04 -6.21; Al -0.91 -2.04 6.21; Al -0.91 3.15 -6.21; Al -0.91 3.15 6.22; Ir 3.33 0.56 -6.21; Ir 3.33 0.56 6.22; Al 3.33 -2.04 -6.20; Al 3.33 -2.04 6.21; Al 5.44 -0.31 -4.98; Al 5.44 -0.31 4.98; Ir 1.21 -1.17 -7.43; Ir 1.21 -1.17 7.43; Al 7.54 -0.34 -1.34; Al 1.21 1.43 -7.44; Al 7.54 -0.34 1.35; Al 1.21 1.43 7.44; Ir -7.25 0.52 -2.54; Ir -7.25 0.52 2.55; Ir -0.91 -4.62 -6.21; Ir -0.91 -4.62 6.21; Ir -5.14 0.56 -6.21; Ir -5.14 0.56 6.21; Ir -3.02 -1.17 -7.42; Ir -3.02 -1.17 7.43; Al -3.02 1.42 -7.43; Al -3.02 1.42 7.44; Al -5.14 -2.03 -6.21; Al -5.14 -2.03 6.21; Al 1.21 -3.76 -7.43; Al 1.21 -3.76 7.44; Ir 1.21 4.03 -7.44; Ir 1.21 4.03 7.44; Al -0.91 -0.29 -8.65; Al -0.91 -0.29 8.65; Al -7.26 -0.31 -4.98; Al -7.26 -0.31 4.99; Ir -0.91 2.30 -8.62; Ir -0.91 2.30 8.63; Ir -0.91 -2.89 -8.62; Ir -0.91 -2.89 8.63; Al 3.33 -0.29 -8.65; Al 3.33 -0.29 8.66; Ir 5.44 -1.17 -7.42; Ir 5.44 -1.17 7.43; Al 5.44 1.42 -7.43; Al 5.45 1.42 7.44; Ir 3.33 2.30 -8.62; Ir 3.33 2.30 8.63; Ir 3.33 -2.89 -8.62; Ir 3.33 -2.89 8.62; Ir 1.21 0.58 -9.87; Ir 1.21 0.58 9.88; Al -5.14 -0.29 -8.65; Al -5.14 -0.29 8.66; Al 1.21 -2.02 -9.90; Al 1.21 -2.02 9.91; Ir -3.02 0.58 -9.87; Ir -3.02 0.58 9.88; Al 1.21 3.16 -9.90; Al 1.21 3.16 9.91; Al -3.02 -2.02 -9.90; Al -3.02 -2.02 9.90; Al -3.02 3.16 -9.90; Al -3.02 3.16 9.91; Ir -0.91 -1.14 -11.02; Ir -0.91 -1.14 11.03; Al -0.91 1.46 -11.06; Al -0.91 1.46 11.06; Ir 5.44 0.58 -9.87; Ir 5.44 0.58 9.88; Al 7.56 -0.29 -8.65; Al 7.56 -0.29 8.66; Ir 3.33 -1.14 -11.02; Ir 3.33 -1.14 11.03; Al 3.33 1.46 -11.06; Al 3.33 1.46 11.06; Al -0.91 -3.72 -11.06; Al -0.91 -3.72 11.06; Ir -0.91 4.04 -11.02; Ir -0.91 4.04 11.03; Ir -5.14 -1.14 -11.02; Ir -5.14 -1.14 11.03; Ir -7.26 0.58 -9.88; Ir -7.26 0.58 9.88; Al -5.14 1.46 -11.06; Al -5.14 1.46 11.06; Al 1.21 -0.25 -12.39; Ir 1.21 2.34 -12.39; Al -3.02 -0.25 -12.39; Ir 1.21 -2.85 -12.39; Ir -3.02 2.34 -12.39; Ir -3.02 -2.85 -12.39; Al 5.44 -0.25 -12.39; Al -7.26 -0.25 -12.39"}, "run_times": ["relaxations with the learned potential PET-MAD, which propose the guest's sites, 3 runs (128 to 160 atoms): 132 to 158 s each on 16 vCPUs (AMD EPYC, Intel Xeon).", "r²SCAN relaxation, 12 runs (128 to 161 atoms): 139 to 583 s each on 8 vCPUs (AMD EPYC, Intel Xeon).", "r²SCAN single point, with a search for lower electronic states, in the DFT code, 7 runs (128 to 161 atoms): 34 to 87 s each on one H200.", "r²SCAN single point, with a search for lower electronic states, in the DFT code, 7 runs (129 to 433 atoms): 40 to 115 s each on one H100.", "PBEsol stresses of the perfect crystal, for its lattice, in the DFT code (2 atoms): 8 s on 16 vCPUs (AMD EPYC).", "PBEsol single point, with a search for lower electronic states, in the DFT code, 2 runs (128 to 129 atoms): 133 to 143 s each on 16 vCPUs (AMD EPYC).", "RPBE stresses of the perfect crystal, for its lattice, in the DFT code (2 atoms): 8 s on 16 vCPUs (AMD EPYC).", "RPBE single point, with a search for lower electronic states, in the DFT code (129 atoms): 92 s on 16 vCPUs (AMD EPYC).", "RPBE single point, with a search for lower electronic states, in the DFT code, 5 runs (128 to 161 atoms): 24 to 40 s each on one H200.", "PBEsol single point, with a search for lower electronic states, in the DFT code, 4 runs (160 to 161 atoms): 21 to 31 s each on one H200.", "r²SCAN relaxation, 4 runs (160 to 161 atoms): 16 to 20 s each on one H200.", "r²SCAN relaxation, 2 runs (161 to 433 atoms): 16 to 26 s each on one H100.", "r²SCAN single point, with a search for lower electronic states, in the DFT code (128 atoms): 322 s on 16 vCPUs (AMD EPYC)."]}